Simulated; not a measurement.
{"series": "A metal's adatom takes a ligand from the terrace and desorbs (the metal and its face: W on W(110); the atoms of that element that it already has: 3; its other ligands, which are O atoms: 0; the atoms of that element on the cell's terrace: 1)", "what_changes": "the element that it takes", "about": "These values are gathered from the members' own records, and the series may have further members that aren't given here. A pair of members is compared in the methods that have both. The methods disagree on it if two put it in opposite orders, each by more than any stated margin, and it's otherwise too close to tell if one is within that margin. Signs are counted likewise. A percentage is null where the mean size is within the margin. Agreement between methods doesn't show that they're right.", "quantities": [{"quantity": "the reaction energy of the ligand's uptake, to the lowest adsorbed product found, in eV", "methods_and_checks": ["Plane-wave PAW DFT on slabs in the DFT code, with no zero-point terms. A learned potential proposed the structures, r²SCAN+rVV10 converged them, and any other method is a single point on those. This sort of step hasn't been checked against measurements. In a related check of 14 measured bonds of H, O, Cl and I atoms to metals, r²SCAN+rVV10 overbound by a mean 12% (28% in the four with a halogen), where RPBE erred by 5%. RPBE has no dispersion term, so can put a state that dispersion binds, as it does a large adsorbed molecule, far too high. The methods' agreement is therefore also counted without it."], "members": [{"member": "F", "note": "Its own record lists a doubt.", "r²SCAN+rVV10": 0.32, "rev-vdW-DF2": 0.29, "RPBE": 0.28}, {"member": "Cl", "note": "Its own record lists a doubt.", "r²SCAN+rVV10": 0.59, "rev-vdW-DF2": 0.55, "RPBE": 0.81}, {"member": "Br", "note": "Its own record lists a doubt. One of its adsorbed product's ligands still sits in a hollow of the terrace.", "r²SCAN+rVV10": 0.35, "rev-vdW-DF2": 0.42, "RPBE": 0.72}, {"member": "I", "note": "Its own record lists a doubt. One of its adsorbed product's ligands still sits in a hollow of the terrace.", "r²SCAN+rVV10": 0.35, "rev-vdW-DF2": 0.29, "RPBE": 0.6}], "agreement": {"margin": 0.03, "all methods but RPBE": {"on_each_member's_sign": {"agree": 4, "disagree": 0}, "on_each_pair's_order": {"agree": 3, "disagree": 0, "too_close_to_tell": 3}}, "all methods": {"on_each_member's_sign": {"agree": 4, "disagree": 0}, "on_each_pair's_order": {"agree": 3, "disagree": 0, "too_close_to_tell": 3}}, "rev-vdW-DF2 against r²SCAN+rVV10": {"on_each_member's_sign": {"agree": 4, "disagree": 0}, "on_each_pair's_order": {"agree": 3, "disagree": 0, "too_close_to_tell": 3}, "mean_difference": -0.015, "mean_absolute_difference_as_percent_of_the_mean_size": 12.4, "mean_absolute_difference_in_changes_between_members_as_percent_of_their_mean_size": 49.4}, "RPBE against r²SCAN+rVV10": {"on_each_member's_sign": {"agree": 4, "disagree": 0}, "on_each_pair's_order": {"agree": 3, "disagree": 0, "too_close_to_tell": 3}, "mean_difference": 0.2, "mean_absolute_difference_as_percent_of_the_mean_size": 54.7, "mean_absolute_difference_in_changes_between_members_as_percent_of_their_mean_size": 155.6}}}, {"quantity": "the desorption energy of the lowest adsorbed product found, in eV", "methods_and_checks": ["Plane-wave PAW DFT on slabs in the DFT code, with no zero-point terms. A learned potential proposed the structures, r²SCAN+rVV10 converged them, and any other method is a single point on those. This sort of step hasn't been checked against measurements. In a related check of 14 measured bonds of H, O, Cl and I atoms to metals, r²SCAN+rVV10 overbound by a mean 12% (28% in the four with a halogen), where RPBE erred by 5%. RPBE has no dispersion term, so can put a state that dispersion binds, as it does a large adsorbed molecule, far too high. The methods' agreement is therefore also counted without it."], "members": [{"member": "F", "note": "Its own record lists a doubt.", "r²SCAN+rVV10": 4.84, "rev-vdW-DF2": 4.3, "RPBE": 3.13}, {"member": "Cl", "note": "Its own record lists a doubt.", "r²SCAN+rVV10": 5.56, "rev-vdW-DF2": 5.4, "RPBE": 3.29}, {"member": "Br", "note": "Its own record lists a doubt. One of its adsorbed product's ligands still sits in a hollow of the terrace.", "r²SCAN+rVV10": 6.12, "rev-vdW-DF2": 5.82, "RPBE": 3.57}, {"member": "I", "note": "Its own record lists a doubt. One of its adsorbed product's ligands still sits in a hollow of the terrace.", "r²SCAN+rVV10": 7.66, "rev-vdW-DF2": 7.18, "RPBE": 4.7}], "agreement": {"margin": 0.03, "all methods but RPBE": {"on_each_member's_sign": {"agree": 4, "disagree": 0}, "on_each_pair's_order": {"agree": 6, "disagree": 0}}, "all methods": {"on_each_member's_sign": {"agree": 4, "disagree": 0}, "on_each_pair's_order": {"agree": 6, "disagree": 0}}, "rev-vdW-DF2 against r²SCAN+rVV10": {"on_each_member's_sign": {"agree": 4, "disagree": 0}, "on_each_pair's_order": {"agree": 6, "disagree": 0}, "mean_difference": -0.37, "mean_absolute_difference_as_percent_of_the_mean_size": 6.1, "mean_absolute_difference_in_changes_between_members_as_percent_of_their_mean_size": 14.6}, "RPBE against r²SCAN+rVV10": {"on_each_member's_sign": {"agree": 4, "disagree": 0}, "on_each_pair's_order": {"agree": 6, "disagree": 0}, "mean_difference": -2.37, "mean_absolute_difference_as_percent_of_the_mean_size": 39.2, "mean_absolute_difference_in_changes_between_members_as_percent_of_their_mean_size": 44.7}}}, {"quantity": "the reaction energy, to the product in the gas, in eV", "methods_and_checks": ["Plane-wave PAW DFT on slabs in the DFT code, with no zero-point terms. A learned potential proposed the structures, r²SCAN+rVV10 converged them, and any other method is a single point on those. This sort of step hasn't been checked against measurements. In a related check of 14 measured bonds of H, O, Cl and I atoms to metals, r²SCAN+rVV10 overbound by a mean 12% (28% in the four with a halogen), where RPBE erred by 5%. RPBE has no dispersion term, so can put a state that dispersion binds, as it does a large adsorbed molecule, far too high. The methods' agreement is therefore also counted without it."], "members": [{"member": "F", "note": "Its own record lists a doubt.", "r²SCAN+rVV10": 5.16, "rev-vdW-DF2": 4.59, "RPBE": 3.41}, {"member": "Cl", "note": "Its own record lists a doubt.", "r²SCAN+rVV10": 6.16, "rev-vdW-DF2": 5.95, "RPBE": 4.1}, {"member": "Br", "note": "Its own record lists a doubt. One of its adsorbed product's ligands still sits in a hollow of the terrace.", "r²SCAN+rVV10": 6.47, "rev-vdW-DF2": 6.23, "RPBE": 4.3}, {"member": "I", "note": "Its own record lists a doubt. One of its adsorbed product's ligands still sits in a hollow of the terrace.", "r²SCAN+rVV10": 8.01, "rev-vdW-DF2": 7.47, "RPBE": 5.3}], "agreement": {"margin": 0.03, "all methods but RPBE": {"on_each_member's_sign": {"agree": 4, "disagree": 0}, "on_each_pair's_order": {"agree": 6, "disagree": 0}}, "all methods": {"on_each_member's_sign": {"agree": 4, "disagree": 0}, "on_each_pair's_order": {"agree": 6, "disagree": 0}}, "rev-vdW-DF2 against r²SCAN+rVV10": {"on_each_member's_sign": {"agree": 4, "disagree": 0}, "on_each_pair's_order": {"agree": 6, "disagree": 0}, "mean_difference": -0.39, "mean_absolute_difference_as_percent_of_the_mean_size": 6.0, "mean_absolute_difference_in_changes_between_members_as_percent_of_their_mean_size": 15.6}, "RPBE against r²SCAN+rVV10": {"on_each_member's_sign": {"agree": 4, "disagree": 0}, "on_each_pair's_order": {"agree": 6, "disagree": 0}, "mean_difference": -2.17, "mean_absolute_difference_as_percent_of_the_mean_size": 33.7, "mean_absolute_difference_in_changes_between_members_as_percent_of_their_mean_size": 33.7}}}]}